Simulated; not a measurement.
{"formula": "Rh2GeP", "space_group": "Pmc2_1", "property": "electric field gradients and quadrupole couplings", "method": {"name": "r²SCAN", "program": "dft", "known_error": "In our tests on 74 crystals, 83 quadrupole couplings of various elements lay typically 10% from the measured ones, and within 25% four times in five, though small ones can be far off."}, "notes": ["The gradients are for atoms at rest. Vzz is the tensor's principal value of largest size. A coupling is the size of eQVzz/h, for the isotope's tabulated quadrupole moment Q (Stone, IAEA, INDC(NDS)-0833, 2021). A site's number counts its element's sites in the structure's order."], "caution": "Some of these results are doubtful; see the notes after them.", "structure": {"cell": {"a": 3.482, "b": 6.088, "c": 5.482}, "sites": [["Rh", "2a", 0, 0.0339, 0], ["Rh", "2b", 0.5, 0.4355, 0.0202], ["Ge", "2a", 0, 0.3351, 0.702], ["P", "2b", 0.5, 0.1732, 0.3221]], "relaxed_in": "r²SCAN", "starting_structure": "a calculated one from the Open Quantum Materials Database"}, "values": {"sites": {"Rh1": {"Vzz_1e21_V_per_m2": -5.44, "asymmetry": 0.82}, "Rh2": {"Vzz_1e21_V_per_m2": -2.35, "asymmetry": 0.8}, "Ge": {"Vzz_1e21_V_per_m2": -8.43, "asymmetry": 0.73, "Vzz_axis": "at 46° to its shortest bond (to Rh)", "isotope": "73Ge", "quadrupole_coupling_size_MHz": 40.0, "highest_NQR_line_MHz": 6.36}, "P": {"Vzz_1e21_V_per_m2": 5.24, "asymmetry": 0.85}}}, "ground_state": {"method": "r²SCAN", "program": "dft", "energy_above_hull_meV_per_atom": 28, "magnetic_order": "none"}, "notes_on_the_results": {"notes": ["By Löwdin's projections, Ge's p orbital along the axis of Vzz holds 0.98 electrons, and the two across it 0.86 each on average. These counts move charge from anions to cations, so they compare only between sites with like neighbours, and to about 0.03 electron. In our tests an imbalance of under 0.2 electron followed the gradient poorly.", "At Rh1, Rh2 and P, a coarser mesh of k-points may change the gradient by up to a quarter, or by 0.04 × 10²¹ V/m² where it is small.", "Where the asymmetry is near 1, Vzz's sign and axis say little.", "The remaining notes are on the crystal's structure and ground state.", "The crystal lies 28 meV per atom above another structure of this formula, one from Alexandria in space group P2_1/c."]}, "run_times": {"this_property": ["r²SCAN single point with electric field gradients, 2 runs (8 atoms): 23 s (1,568 k-points) and 56 s (3,366 k-points) on 16 vCPUs (Intel Xeon).", "r²SCAN single point (8 atoms, 756 k-points): 57 s on 4 vCPUs (Intel Xeon).", "Together these used 25 vCPU-minutes."]}}